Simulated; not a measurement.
{"formula": "BaTc2F11", "space_group": "I4/mcm", "property": "magnetic ground state among collinear orders", "method": {"name": "r²SCAN", "program": "dft", "known_error": "On insulators without a U in our tests, it told rightly whether a magnet has a net moment or is an antiferromagnet in 124 of 135, missed measured ordered moments by 0.4 μB on average, and gave an order to 9 of 22 that really have none. Its competing phases and elements may have used any of our builds. Put on one zero, their energies agreed within 0.13 meV per atom in nine of ten, but about one magnetic run in fifty ended in another state."}, "notes": ["The moments are spins alone, and a site's is that within a sphere whose radius is about 0.4 of its atom's shortest bond. That holds only a third to three quarters of a 4d or 5d ion's spin.", "A label such as F2 counts that element's sites, in the structure's order."], "caution": "Some of these results are doubtful; see the notes after them.", "values": {"magnetic_order": "antiferromagnetic", "kind_of_order_is_decided_in_this_method": false, "net_moment_μB_per_formula_unit": 0.0, "site_moments_μB": {"Tc": [1.31, -1.31], "F2": [0.07, -0.07], "F3": [0.07, -0.07]}, "list_of_orders": [{"order": "parallel spins", "energy_meV_per_magnetic_atom": 0}, {"order": "spins opposed in none of the Tc–Tc pairs at 4.02 Å, none at 4.91 Å and all at 6.16 Å", "energy_meV_per_magnetic_atom": 0.5}, {"order": "the ground state's order (spins opposed in none of the Tc–Tc pairs at 4.02 Å, half at 4.91 Å and half at 6.16 Å)", "energy_meV_per_magnetic_atom": 0.5}, {"order": "spins opposed in none of the Tc–Tc pairs at 4.02 Å, all at 4.91 Å and all at 6.16 Å", "energy_meV_per_magnetic_atom": 3.1}, {"order": "spins opposed in all of the Tc–Tc pairs at 4.02 Å, half at 4.91 Å and all at 6.16 Å", "energy_meV_per_magnetic_atom": 41}]}, "structure": {"cell": {"a": 9.171, "c": 11.299}, "sites": [["Ba", "4a", 0, 0, 0.25], ["Tc", "8h", 0.1549, 0.6549, 0], ["F", "4d", 0, 0.5, 0], ["F", "8h", 0.2955, 0.7955, 0], ["F", "32m", 0.0523, 0.2402, 0.3802]], "relaxed_in": "r²SCAN", "starting_structure": "a calculated one from the Alexandria database"}, "ground_state": {"method": "r²SCAN", "program": "dft", "energy_above_hull_meV_per_atom": 17}, "notes_on_the_results": {"notes": ["By their coarse meshes of k-points, the list's energies can be several meV off.", "The magnetic order is undecided, since the lowest states are too close to rank with confidence. One of them has a net moment of 5.0 μB per formula unit, and the values are for another. Spins are parallel out to 4.02 Å, and opposed in half of the Tc–Tc pairs at 4.91 Å and in half at 6.16 Å. The spins form (110) layers 2.0 to 2.5 Å apart, three up and three down. The pairs that F bridges at over 140° are Tc–F–Tc at 4.02 Å (180°), all parallel.", "No state is clearly lower than this one, of those found from 12 collinear starts. The list's distances and energies, per Tc, are from rougher runs with fewer k-points, on the structure to which parallel spins first relaxed. With the two compared states relaxed and with the full k-points, this state lies 1.2 meV per Tc above parallel spins. That is within these runs' error. The list leaves out further states, from +3.7 up.", "Parallel spins gain 3.5 meV per Tc when they are relaxed from this order's own structure. The comparison of the orders is with that state, on a finer k-mesh than the other final runs', on whose own mesh it lies 1.2 meV per Tc below this one.", "In its magnetic order, a distortion shifts atoms by up to 0.01 Å, which is averaged out in the structure that is given.", "Without a U, the gap in r²SCAN of a compound with moments on an open d shell can be several times too narrow."]}}